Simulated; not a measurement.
{"material": "amorphous Si₅₆N₂₅C₁₉ at 2.555 g/cm³", "family": "covalent amorphous films", "design": {"base": "Si", "second": "C", "second_percent": 19, "third": "N", "third_percent": 25, "fourth": null, "fourth_percent": 0, "packing": 95}, "nominal_atomic_percent": {"C": 19.0, "N": 25.0, "Si": 56.0}, "method": "One cell of this glass, which learned potentials quenched from the melt and DFT then relaxed. One cell's values scatter about the glass's. Springs hindered gas molecules from forming while it was hot, and where there is Si they also hinder any O from bonding to C or H. The density is an input. So fast a quench leaves far more dangling bonds than a real film has, and the composition may really crystallise or unmix. VASP then calculated the cells in r²SCAN+rVV10 at one k-point, without spin. A cell counts as relaxed if no force is over 0.15 eV/Å. A learned potential proposes how the ions follow a strain or a field, and directions in which it slides are pinned. That can leave one cell's modulus a fifth too high. The moduli are Voigt's averages, an upper bound. Neighbours are counted within 0.4 Å of the sum of their covalent radii but not across four-membered rings, and their means are over the atoms other than hydrogen. The mean bond length averages each kind of bond's median, and leaves out bonds to hydrogen. The formation energy is from the elements' crystals and molecules, whose runs had their own cutoff and k-meshes, with no correction. The electrons' responses are plain r²SCAN's. The spectrum is of independent electrons on a finer mesh, with the empty bands raised by HSE06's shift. The index is at 633 nm, from ε∞ in a finite field, with that spectrum's dispersion. A defect's absorption can pull a cell's index below √ε∞.", "check_against_measurements": {"summary": "Against measurements on deposited films, at their measured densities, this method's mean error, and its root-mean-square error in a change, were: Young's modulus 15% high and 31% (9 cases, and 4 with no value); index 31% high and 76% (10 cases, and 7 with no value); dielectric constant κ 4% low and 23% (13 cases, and 1 with no value). Over amorphous materials of all sorts, they were 1% high and 2% for 50 bond lengths, and 1% high and 13% for 53 coordination numbers. The index did no better than predicting no change. No formation energy or thermal conductivity was compared.", "properties": {"Young's modulus": {"bar": "missed, with an error in a change of 31%, against a bar of 22% and 143% for predicting no change", "least_change_taken_as_resolved": "37%"}, "dielectric constant κ": {"bar": "missed, with an error in a change of 23%, against a bar of 15% and 40% for predicting no change", "least_change_taken_as_resolved": "27%"}, "mean bond length": {"bar": "missed, with an error in a change of 2.7% among films, against a bar of 2% and 22% for predicting no change", "least_change_taken_as_resolved": "4%"}, "mean coordination number": {"bar": "missed, with an error in a change of 13% (15% among films), against a bar of 10% and 69% for predicting no change", "least_change_taken_as_resolved": "17%"}}, "failed": {"refractive index": "an error in a change of 76%, against a bar of 3.5% and 18% for predicting no change"}}, "atoms_in_the_cell": {"C": 19, "N": 24, "Si": 55}, "density_g_per_cm3": 2.555, "youngs_modulus_gpa": 166.211, "mean_coordination": 3.571, "mean_bond_length_angstrom": 1.95, "formation_energy_ev_per_atom": -0.178, "pressure_gpa": -2.921, "bulk_modulus_gpa": 98.58, "shear_modulus_gpa": 68.176, "failures": [], "structure_from_the_learned_potential": {"cubic_cell_side_angstrom": 11.108, "positions_angstrom": {"C": [[9.376, 1.321, 1.321], [7.757, 8.799, 10.483], [7.208, 6.287, 6.705], [6.62, 6.601, 8.121], [5.061, 6.103, 5.2], [6.901, 9.341, 1.647], [9.142, 0.146, 0.882], [10.007, 4.751, 6.402], [9.929, 7.3, 1.235], [7.756, 9.117, 7.232], [1.381, 1.464, 1.948], [0.383, 10.14, 3.621], [10.359, 6.172, 0.84], [9.719, 8.543, 1.705], [6.817, 8.588, 0.361], [10.485, 1.647, 4.309], [9.376, 2.672, 4.318], [6.499, 5.957, 5.496], [8.081, 2.337, 3.972]], "N": [[4.271, 1.002, 5.854], [8.557, 1.004, 8.129], [0.025, 0.084, 8.624], [4.068, 3.688, 6.72], [7.792, 4.011, 8.459], [6.454, 5.466, 2.675], [7.187, 0.358, 5.842], [5.065, 3.327, 4.12], [8.617, 10.436, 3.771], [2.299, 2.78, 4.792], [6.009, 1.955, 7.785], [10.985, 3.609, 2.041], [10.078, 2.504, 9.992], [6.076, 3.075, 1.524], [3.152, 10.669, 3.834], [10.001, 10.631, 6.179], [1.512, 0.442, 6.106], [6.169, 0.782, 3.14], [3.197, 9.28, 6.173], [6.226, 5.521, 10.835], [7.927, 7.781, 4.156], [9.179, 5.341, 3.461], [7.346, 2.183, 10.354], [8.478, 4.133, 0.912]], "Si": [[7.886, 8.012, 8.776], [9.73, 4.784, 1.894], [11.082, 5.873, 10.223], [7.604, 6.068, 3.857], [0.411, 10.539, 7.04], [1.939, 8.644, 7.228], [10.127, 4.405, 4.628], [8.377, 7.791, 5.933], [3.799, 9.116, 3.261], [2.308, 5.915, 10.082], [0.209, 10.229, 10.09], [4.61, 8.321, 5.396], [5.079, 7.617, 8.566], [2.978, 6.66, 7.972], [3.559, 5.288, 6.231], [6.78, 4.624, 1.141], [5.973, 1.856, 0.264], [8.638, 5.197, 7.491], [10.143, 1.531, 8.535], [10.769, 1.926, 2.46], [9.273, 9.655, 0.096], [5.523, 7.232, 10.894], [3.031, 10.899, 5.547], [2.714, 5.195, 2.768], [7.519, 0.577, 4.181], [4.898, 3.276, 8.168], [4.942, 5.05, 3.588], [3.955, 2.643, 5.322], [1.767, 11.045, 2.938], [1.604, 0.196, 0.552], [7.468, 2.264, 8.613], [11.067, 3.339, 7.208], [2.232, 7.505, 2.349], [6.413, 4.984, 9.103], [6.308, 2.543, 3.174], [2.277, 3.621, 10.562], [3.388, 11.077, 10.145], [10.144, 10.905, 4.453], [0.214, 3.668, 9.531], [5.709, 0.609, 6.72], [3.962, 10.004, 1.005], [0.373, 8.976, 2.334], [1.725, 4.525, 4.732], [8.194, 9.0, 2.92], [8.426, 10.842, 6.911], [4.004, 2.195, 10.016], [10.659, 6.777, 6.396], [6.01, 10.978, 1.661], [2.223, 9.11, 9.596], [8.804, 2.644, 0.053], [3.244, 7.686, 0.251], [1.612, 3.378, 1.637], [5.847, 9.359, 7.164], [0.933, 1.995, 5.514], [9.879, 6.91, 8.593]]}}, "structure_relaxed_by_dft": {"cubic_cell_side_angstrom": 11.108, "positions_angstrom": {"C": [[9.399, 1.347, 1.321], [7.744, 8.764, 10.492], [7.151, 6.223, 6.755], [6.587, 6.574, 8.148], [4.995, 6.175, 5.21], [6.854, 9.373, 1.656], [9.175, 0.143, 0.841], [9.995, 4.755, 6.35], [9.971, 7.262, 1.423], [7.754, 9.086, 7.251], [1.423, 1.529, 1.957], [0.428, 10.183, 3.503], [10.367, 6.185, 0.811], [9.714, 8.191, 2.299], [6.798, 8.585, 0.379], [10.512, 1.658, 4.316], [9.388, 2.68, 4.303], [6.461, 5.984, 5.548], [8.094, 2.337, 3.984]], "N": [[4.309, 0.997, 5.831], [8.602, 1.015, 8.062], [0.126, 0.159, 8.555], [4.094, 3.685, 6.717], [7.78, 3.999, 8.46], [6.424, 5.494, 2.674], [7.207, 0.33, 5.843], [5.099, 3.368, 4.139], [8.63, 10.444, 3.769], [2.335, 2.777, 4.773], [6.023, 1.94, 7.782], [10.963, 3.631, 2.039], [10.053, 2.535, 9.933], [6.062, 3.085, 1.525], [3.197, 10.611, 3.809], [10.045, 10.582, 6.144], [1.558, 0.426, 6.057], [6.187, 0.807, 3.162], [3.256, 9.25, 6.149], [6.178, 5.533, 10.844], [7.764, 7.803, 4.217], [9.132, 5.338, 3.449], [7.35, 2.162, 10.34], [8.446, 4.137, 0.886]], "Si": [[7.887, 7.958, 8.787], [9.705, 4.803, 1.846], [11.05, 5.909, 10.21], [7.568, 6.082, 3.866], [0.463, 10.531, 6.996], [2.002, 8.671, 7.256], [10.103, 4.385, 4.572], [8.326, 7.771, 5.93], [3.86, 9.06, 3.218], [2.272, 5.893, 10.054], [0.221, 10.352, 10.077], [4.66, 8.287, 5.346], [5.053, 7.627, 8.556], [2.961, 6.663, 7.973], [3.525, 5.275, 6.256], [6.765, 4.631, 1.145], [5.979, 1.858, 0.261], [8.628, 5.166, 7.485], [10.178, 1.561, 8.479], [10.761, 1.926, 2.45], [9.159, 9.936, 10.848], [5.487, 7.258, 10.897], [3.082, 10.882, 5.513], [2.719, 5.191, 2.761], [7.539, 0.58, 4.188], [4.894, 3.238, 8.174], [4.912, 5.076, 3.594], [3.988, 2.641, 5.312], [1.857, 11.055, 2.845], [1.683, 0.34, 0.488], [7.49, 2.245, 8.609], [0.004, 3.393, 7.175], [2.265, 7.447, 2.36], [6.392, 4.955, 9.126], [6.329, 2.564, 3.181], [2.255, 3.603, 10.553], [3.514, 11.01, 10.09], [10.179, 10.912, 4.405], [0.192, 3.707, 9.528], [5.73, 0.595, 6.721], [3.851, 10.27, 1.148], [0.28, 8.534, 2.982], [1.732, 4.512, 4.735], [8.147, 9.005, 2.944], [8.467, 10.808, 6.886], [3.992, 2.184, 10.024], [10.573, 6.771, 6.268], [5.983, 11.04, 1.671], [2.219, 9.145, 9.593], [8.811, 2.611, 0.064], [3.143, 7.659, 0.196], [1.585, 3.429, 1.637], [5.85, 9.341, 7.135], [0.969, 1.986, 5.487], [9.889, 6.895, 8.523]]}}, "run_times": ["melt and quenches on learned NEPs in LAMMPS, and an anneal on PET-MAD-S 1.6, 6 runs (98 to 102 atoms): 4,463 to 6,214 s each on 4 vCPUs (AMD EPYC).", "r²SCAN+rVV10 relaxation in VASP, 6 runs (98 to 102 atoms): 349 to 923 s each on 16 vCPUs (AMD EPYC, Intel Xeon).", "r²SCAN response to a field in VASP, 4 runs (98 to 102 atoms): 1,440 to 2,476 s each on 16 vCPUs (AMD EPYC, Intel Xeon).", "r²SCAN+rVV10 force constants in VASP, 4 runs (98 to 102 atoms): 389 to 1,242 s each on 16 vCPUs (AMD EPYC, Intel Xeon).", "r²SCAN+rVV10 elastic constants in VASP, 6 runs (98 to 102 atoms): 606 to 2,170 s each on 16 vCPUs (AMD EPYC, Intel Xeon).", "HSE06 levels in VASP, 4 runs (98 to 102 atoms): 83 to 123 s each on 16 vCPUs (AMD EPYC, Intel Xeon).", "r²SCAN optical spectrum in VASP, 4 runs (98 to 102 atoms): 357 to 694 s each on 16 vCPUs (AMD EPYC, Intel Xeon).", "r²SCAN response to a field in VASP (again, by damped steps, as the Born charges had missed their sum rule) (98 atoms): 3,071 s on 16 vCPUs (AMD EPYC)."]}